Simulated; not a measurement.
{"property": "XPS core-level shifts at a defect", "host": "β-Si₃N₄", "formula": "Si3N4", "space_group": "P6_3/m", "defect": "Sc on a site of Si", "symbol": "Sc_Si(-1)", "charge": -1, "series": ["Core-level shifts of the host's atoms around a guest on a site of Si in β-Si₃N₄"], "method": "Every value is calculated by DFT, and not measured, in the plane-wave PAW program VASP 6.6.1. The cell has 168 sites, on a lattice from r²SCAN in our DFT code, with one mean-value k-point, a cutoff of 410 eV and the PAW files N, Sc_sv and Si_GW. The start is the lowest state of this charge in an earlier search of many sites, shapes and spins, in r²SCAN and HSE06. Its relaxation is in the meta-GGA r²SCAN, as a closed shell. That state's bonds, charges and core levels are used to choose at most three atoms, within 5.5 Å of the defect. On that structure, r²SCAN, the screened hybrid HSE06 and the GGA PBEsol give each one's binding energy as the difference of two total energies (ΔSCF), without and with a whole core hole. Its electron leaves the cell, the valence electrons relax, and the atoms and the other core electrons are held. The hole has no spin, and there is no spin–orbit coupling. Such an energy holds a constant of the PAW file, so only its shift is given, from a reference in the same supercell. Our own code aligns each cell with the perfect one by its far atoms' core levels, and takes out the potential of a charged defect's images, as Kumagai and Oba's point charges (Phys. Rev. B 89, 195205) in the crystal's calculated static permittivity. Bader charges are from critic2, with the smooth valence density summed in the whole density's basins, so they can differ from all-electron ones. The warm-ups start from neutral atoms' density, which in a charged cell draws a harmless warning from VASP's mixer (BRMIX).", "definitions": "A positive shift is to a higher binding energy. It's that between two peaks of one sample, with one Fermi level, in the limit of few defects. A defect that moves the Fermi level also moves all the peaks together, which isn't counted. A charged defect's own potential is counted, with no screening by free carriers or by a nearby defect of the other sign. The initial-state part is from the Kohn–Sham core level in the ground state, and the screening part is the rest, which is negative where the electrons screen the hole better than at the reference. The final state is the one that an SCF with a closed shell reached, and there are no satellites, widths or intensities. Few atoms lie beside a dilute defect, so a shift doesn't show that its peak could be seen. A small v is a vacancy.", "lab_check": "This method missed its lab check, whose mark was a mean miss of 25%. On 36 shifts of a host's atom with one or two known bonds changed, r²SCAN's mean miss was 0.63 eV, or 56% of the measured shifts' mean size (59% in HSE06 and 52% in PBEsol). Of the 34 that were measured at 0.3 eV or more, it gave 33 the right sign and 1 almost no shift, but it gave the smaller shift of Si–H in silicon the wrong sign. All are lines of O, C, Si, Ge or As, so no metal's line was checked, and none was measured at a lone defect in a bulk crystal. They are of the same bond at a surface, at an interface or in a film, where its strain, screening and charge differ. Our shift was too large in 13 of the 14 where our defect was charged (mostly O–H), and too small in 15 of the 22 where it was neutral. On 6 shifts between two forms of a guest, mostly in heavily doped or implanted samples, r²SCAN's mean miss was 2.55 eV (89%), with every sign right. Most of that miss is from two shifts in SiO₂ between forms of opposite charge, which it made about 2.5 times too large.", "known_error": "In our tests in r²SCAN, a cell about twice as large moved 35 shifts at 16 charged defects by a mean 0.02 eV (1.5% of their mean size) and at most 0.08, and 12 shifts at 6 neutral ones by a mean 0.04 eV (6%) and at most 0.15, at a deep defect in silicon. A cutoff of 600 eV with harder PAW files for the light elements moved 20 shifts by a mean 0.01 eV (0.7%). Like atoms' core levels in the perfect cells differ by up to 0.04 eV, and mostly by under 0.01, so a shift of under 0.1 eV means little. Searching 47 defects again, with three times the random moves, found a state that was over 0.1 eV lower at 5 of their 154 stable charges (3%), all in oxides.", "notes": ["Sc's own line isn't given, as this defect is the reference for Sc's other forms in this crystal.", "In our tests on a few gas molecules, the frozen core of this PAW file for Si made Si 2p shifts about 10% larger than all-electron ΔSCF's in PySCF with bonds to F or Cl, and about 20% with bonds to O."], "lines": [{"line": "N 1s", "atom": "N3", "which": "the N whose bonds the defect changes most, or one of several such, which is on or near a site of its own, 2.0 Å from the nearest part of the defect", "neighbours_in_r²SCAN": "2 Si at 1.66 to 1.67 Å and 1 Sc at 1.99 Å", "Bader_charge_in_r²SCAN_e": -2.19, "against": "the line of N on the same kind of site in the perfect crystal", "shift_eV": {"r²SCAN": -1.89, "HSE06": -1.9, "PBEsol": -1.8}, "shift_from_the_mean_line_of_all_its_sites_eV": {"r²SCAN": -1.79, "HSE06": -1.8, "PBEsol": -1.71}, "agreement_between_methods": "The three methods agree on the sign. They span 0.10 eV, or 5% of their mean size.", "parts_in_r²SCAN_eV": {"initial_state": -1.76, "screening": -0.13}, "alignment_and_images_included_in_r²SCAN_eV": -0.41, "reference_sites_in_r²SCAN": [{"is_this_atom's": true, "share": 0.75, "neighbours": "3 Si at 1.73 to 1.74 Å", "Bader_charge_e": -2.31, "shift_from_the_mean_eV": 0.1}, {"share": 0.25, "neighbours": "3 Si at 1.73 Å", "Bader_charge_e": -2.31, "shift_from_the_mean_eV": -0.3}]}, {"line": "Si 2p", "atom": "Si8", "which": "of the Si at and around the defect, the one with the largest initial-state shift, which is on or near a site of its own, 3.0 Å from the nearest part of the defect", "neighbours_in_r²SCAN": "4 N at 1.66 to 1.75 Å", "Bader_charge_in_r²SCAN_e": 3.09, "against": "the line of Si in the perfect crystal", "shift_eV": {"r²SCAN": -0.86, "HSE06": -0.86, "PBEsol": -0.84}, "agreement_between_methods": "The three methods agree on the sign. They span 0.02 eV, or 2% of their mean size.", "parts_in_r²SCAN_eV": {"initial_state": -0.84, "screening": -0.02}, "alignment_and_images_included_in_r²SCAN_eV": -0.4, "reference_sites_in_r²SCAN": [{"neighbours": "4 N at 1.73 to 1.74 Å", "Bader_charge_e": 3.08}]}], "structure_in_r²SCAN": {"shape": "One Sc lies on a 4-fold site of Si, with 4 N at 1.99 to 2.01 Å.", "largest_force_eV_per_Å": 0.02, "triplet_above_the_closed_shell_at_this_structure_and_k_point_eV": 5.0, "nearest_and_most_shifted_atoms": {"columns": "atom, x, y and z (Å from the defect's middle), Bader charge (e), and initial-state shift (eV; N 1s and Si 2p) from its own site in the perfect crystal, or for one of the defect's own atoms from its reference", "rows": ["Sc1 0.000 0.000 0.000 +1.88 –", "N2 1.495 -1.312 -0.003 -2.18 -1.64", "N3 -0.081 1.000 1.719 -2.19 -1.76", "N4 -0.080 1.000 -1.720 -2.19 -1.76", "N5 -1.605 -1.204 0.001 -2.19 -1.51", "N6 2.632 1.230 -0.001 -2.32 -0.15", "Si7 -0.098 -0.075 2.983 +3.09 -0.84", "Si8 -0.097 -0.075 -2.984 +3.09 -0.84", "Si9 2.948 -0.505 -0.003 +3.08 -0.72", "Si10 -0.289 2.640 -1.515 +3.08 -0.75", "Si11 -0.289 2.641 1.518 +3.09 -0.75", "Si12 1.138 -2.934 0.003 +3.09 -0.83", "Si13 -2.314 -1.641 -1.456 +3.09 -0.74", "Si14 -2.315 -1.642 1.458 +3.09 -0.74", "N15 -1.109 3.012 0.001 -2.31 -0.31", "N16 1.291 -1.135 2.922 -2.31 -0.36"]}, "primitive_cell_Å": ["0.0000 0.0000 -2.9061", "3.8027 -6.5865 0.0000", "-7.6055 0.0000 0.0000"], "supercell_matrix": [[0, 2, 1], [0, 1, -1], [-4, -1, 0]], "nearest_image_Å": 13.2}, "run_times": ["r²SCAN relaxation in VASP, with core levels and a triplet's single point (168 atoms): 807 s on 16 vCPUs (AMD EPYC).", "r²SCAN relaxation of the perfect cell in VASP, with core levels and Bader charges (168 atoms): 447 s on 16 vCPUs (AMD EPYC).", "r²SCAN single point in VASP, and its Bader charges in critic2, 2 runs (168 atoms): 265 to 300 s each on 16 vCPUs (AMD EPYC).", "r²SCAN single points without a core hole and with each, in VASP, from a semilocal warm-up, 3 runs (168 atoms): 382 to 1,084 s each on 16 vCPUs (AMD EPYC).", "HSE06 single point without a core hole, in VASP, from a semilocal warm-up, 2 runs (168 atoms): 684 to 1,171 s each on 16 vCPUs (Intel Xeon).", "HSE06 single point with a core hole, in VASP, from a semilocal warm-up, 5 runs (168 atoms): 667 to 873 s each on 16 vCPUs (AMD EPYC, Intel Xeon).", "PBEsol single points without a core hole and with each, in VASP, from a semilocal warm-up, 3 runs (168 atoms): 148 to 342 s each on 16 vCPUs (AMD EPYC, Intel Xeon).", "PBEsol single point without a core hole, in VASP, from a semilocal warm-up (168 atoms): 168 s on 16 vCPUs (AMD EPYC)."]}